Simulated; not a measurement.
{"formula": "AgNbO3", "space_group": "Pbcm", "property": "Bader charges", "method": {"name": "r²SCAN, with Bader's analysis of the density", "program": "our DFT code", "known_error": "In our tests on over 100 crystals, our DFT code's and VASP's mean charges of an element differed by 0.01 e in the median, and by about 0.3 e at most, in perchlorates, where our DFT code's match a calculation with all the electrons."}, "notes": ["A Bader charge is not an oxidation state: in a salt it's usually smaller, and in an alloy it also counts how the atoms share the space.", "Our own script averages the atoms' charges, and gives any maximum of the density on a bond between two like atoms of a non-metal or metalloid to those atoms.", "The remaining notes are on the crystal's structure and ground state.", "A real form can lie above another if it is made at high pressure or temperature. DFT can also misrank two forms, as r²SCAN puts rutile above anatase, and hcp Co above bcc.", "r²SCAN puts Cu's and Ag's filled d levels too high, so such a compound's gap is typically 0.8 to 1.5 eV too narrow, and can close."], "values": {"mean_charges_e": {"Ag": 0.72, "Nb": 2.87, "O": -1.2}, "mean_basin_volumes_Å3": {"Ag": 16.5, "Nb": 9.0, "O": 11.9}}, "structure": {"cell": {"a": 5.575, "b": 5.639, "c": 15.579}, "sites": [["Ag", "4c", 0.2414, 0.25, 0], ["Ag", "4d", 0.2377, 0.2201, 0.25], ["Nb", "8e", 0.2565, 0.7182, 0.125], ["O", "4c", 0.8088, 0.25, 0], ["O", "4d", 0.3052, 0.7714, 0.25], ["O", "8e", 0.0415, 0.034, 0.6398], ["O", "8e", 0.461, 0.0413, 0.1102]], "relaxed_in": "r²SCAN", "starting_structure": "a measured one from the Crystallography Open Database"}, "ground_state": {"method": "r²SCAN", "program": "our DFT code", "energy_above_hull_meV_per_atom": 15, "magnetic_order": "none"}, "notes_on_the_results": {"notes": ["The remaining notes are on the crystal's structure and ground state.", "The crystal lies 15 meV per atom above another structure of this formula, one built by analogy in space group C2/m."]}, "run_times": {"this_property": ["Our DFT code, r²SCAN single point with Bader charges (40 atoms, 100 k-points): 34 s on 16 vCPUs (AMD EPYC)."]}}